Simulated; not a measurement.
{"film": "W", "face": "W(110)", "precursor": "W((CH3)3CN)2(N(CH3)2)2", "co_reactants": ["N2H4"], "about": "A calculated cycle of thermal atomic layer deposition (ALD), in growth on one face of the film itself, so it says nothing of nucleation on another material. Its values are calculated, and use a measurement only where they say so. The precursor and the process may never have been tried, and volatility wasn't calculated. * marks an adsorbed species, (g) a gas and (s) a solid. Formulas show which atoms are joined, and no multiple bonds.", "caveat": "In rev-vdW-DF2's tests of this slab with Cl, CO and an adatom, a finer k-mesh than the energies' moved an energy of adsorption by up to 0.04 eV (2.1%), a wider cell (where the site was the same) by 0.010 eV (0.5%), and more held layers by 0.02 eV (0.8%), where the percentages are of those energies' mean size.", "series": ["Thermal ALD on W(110) with N2H4, in which the metal's precursor changes", "Thermal ALD on W(110) from W((CH3)3CN)2(N(CH3)2)2, in which the co-reactant changes", "Thermal ALD from W((CH3)3CN)2(N(CH3)2)2 and N2H4, in which the film or its face changes"], "conditions": "W((CH3)3CN)2(N(CH3)2)2 at 10 Pa for 2 s, then N2H4 at 100 Pa for 10 s, each followed by 5 s in vacuum.", "method": {"slab": "The slab was cut from the crystal at rev-vdW-DF2's lattice (a = 3.172 Å), and is 6.7 Å thick, with its lowest 50% of atoms held.", "dft": "Plane-wave PAW DFT in our DFT code. Each adsorbed fragment and each step was calculated alone on a slab about 11 to 14 Å wide. Learned potentials proposed poses and paths, and rev-vdW-DF2 gave the structures and the adsorbates' harmonic vibrations. r²SCAN+rVV10, optB88-vdW and RPBE are single points on those. optB88-vdW is close kin to rev-vdW-DF2, so their agreement shows little. RPBE has no dispersion, and can leave a molecule unbound on those structures, which acts as a false barrier to its landing, so its kinetics means little for bulky precursors.", "network": "The steps were listed by rule: the loss of each ligand, the scissions of small fragments, chosen transfers of H and of ligands, and the ways to volatile products. A step outside that list may be faster. A metal complex or silane that any of our cycles doses is taken only in the pose in which it lands, even where a step makes it on the face. Some have a form that is lower by 0.2 to about 2 eV, so such a step can be far too slow. A larger ligand breaks down only by the one or two routes that a rough search with the learned potential PET-MAD found easiest, and takes H in one order. That choice matters: for one Ru precursor, adding other cycles' carbon fragments cut the growth 7 to 600 times, and the precursor's own deposition thousands of times.", "rates": "Harmonic transition-state theory, on the adsorbates' own modes less a saddle's lowest, with those under 50 cm⁻¹ raised to that, and ideal gases with their full entropy. There's no tunnelling, and equivalent paths count once. Diffusion and a molecule's landing in its adsorbed state are assumed to have no barrier. An atom joins or leaves a solid, with no barrier, as a bare adatom. On a flat face a lone one usually lies well above the solid, so the last ligand may leave more easily at a real step or island. A metal atom can also do so with one of the face's O, as at a kink, and in a further run with one halogen. Either can give etching, which may or may not be real. Where DFT's layers of a compound film's own elements, or of Al or Zn, gather into islands, atoms also pass straight between those and the solids, which can speed etching as well as growth, though a step's values are a lone adatom's. Other atoms first have to leave theirs.", "simulation": "Our own mean-field rate equations, with 15 sites a nm² and nothing fitted to measurements, ran from the clean face for up to 100 cycles. Residues can go on building up for thousands, so even a growth that isn't marked as still changing may later fall, or stop. By-products never return, one with a metal, Si or B but no C or H leaves no faster than its vapour pressure in that functional allows (where it isn't also a reactant, and the calculated solids and 100 Pa of O2 can make it up; RPBE's is often many powers of ten above the others', and can give false etching), and the face keeps its structure. In a cycle, residues stay on top and block the face, and a solid that their chemical potentials favour is only noted. The precursor was also run by itself, on the steps that all its cycles on this face share, and once more with its metal's carbides, nitrides, oxides and phosphides free to grow and one atomic layer of the film within reach. Any carbon of its own can also become graphite, with no barrier, in a third such run, and in no other. In those three its own O, and its N except on a nitride, are crowded as its other fragments are. No other solid has a surface of its own, so the model can miss the growth of an oxide that ends a real window. The cycles ended sooner only where they repeated exactly, or were very slow to integrate. Any others are marked as still changing if their deposit varied by over 5% plus 0.005 atoms a nm² in the last 30, unless they swing. A swing's mean can depend on the time steps. Bare foreign adatoms that are under 1e-20 a site name no solid, unless the face also holds islands of them, or bare carbon chains.", "crowding": "A fragment's binding weakens as in DFT's layers of it, or of one with the same two or more atoms other than H, and steeply beyond the densest, which a small cell can make too sharp for a large ligand. Any other, and NH3, is raised by the layer's spreading pressure times its van der Waals footprint, and if it's volatile by at most its binding. Any attraction in DFT's layers is left out, unless single atoms gather into islands. A gas with a calculated vapour pressure counts as volatile above 1e-4 Pa, a sharp switch that can itself start or stop the growth. Only this cycle's own layers lend their curves, so another cycle on this face may crowd the same fragment differently. A molecule that may lie on top of the layer takes almost no room, so one that evaporates slowly can pile up past a layer. A metal complex's saddle is raised as its reactants are, and any other by the mean of its two sides. There are no hydrogen bonds between unlike species, so NH3 and H2O are hindered too much. In 5678 of our rev-vdW-DF2 calculations of a fragment or a saddle in a layer of another, made after this rule was chosen, the mean rise was 0.52 eV, and 0.80 eV by this rule, whose mean error was 0.50 eV (77% of the rises' mean size). 40% of those layers were of O, CO, Cl or F, and 75% on pure metals. A full layer can jam, since a step's products need their whole size in it, which can give a false lack of growth. Growth can be very sensitive to those sizes: making one residue 7% smaller cut one cycle's a hundredfold, and giving fragments that differ only in H their own sizes, in place of one, moved some onsets by over 200 K, in several functionals alike. The model also assumes that H crowds only H, that bare metal atoms crowd only each other, that a co-reactant's own O, N, halogen, Si, B, Al or Zn species crowd only each other (but for O beside a halide or oxide precursor), and that all the rest crowd each other. In DFT's layers those groups do crowd each other. The assumption stands in for a real layer's defects and for reactions on top of it, so the groups' amounts can add up to more than a real face holds. One further run has a single group. Where a layer was calculated in two cells, and its lone fragment binds more strongly in the wider one than in the narrower, that gain is left out, as is any smaller repulsion."}, "checks_against_measurements": ["This model missed our pass mark against published processes (70% of each outcome right, and temperatures within 50 K, better than guessing their median and 75% in order). So did an earlier version, whose cases guided its changes. It ran at its own doses, on flat faces, and is fitted to no case, but wasn't built blind to any. Growth counted, self-limited or not, at any temperature that the paper tried, unless one foreign solid stayed favoured. The figures are rev-vdW-DF2's. Its new cases are too few for a pass. Of 6 processes that grew the metal, it grew it in 3, but all of those are just old cases with one more dose. In 6 that grew an oxide or a nitride, it grew no metal, but nothing else either. For 7 precursors, its temperatures of decomposition were a mean 219 K from the published ones (42% of the absolute temperature; +162 K with its sign), or 120 K (23%; +40 K) if their carbon can become graphite, against 85 K for guessing their median. Many of the published ones are only upper bounds, and one is disputed. On the old cases, which are no test of the changes, it grew the metal in 19 of the 24 that did (RPBE in 4, and rev-vdW-DF2 in 2 if every adsorbate crowds every other), and wrongly in 3 of the 11 that didn't. It was off by 78 K (16%; +58 K) in 18 lowest reported temperatures of growth, against 47 K for guessing, and by 267 K (50%; +255 K) in 8 of decomposition, or 126 K (24%; +37 K) with graphite, against 86 K. Temperatures outside 50 to 650 °C count as those ends, and without graphite 9 of the 15 precursors didn't decompose below 650 °C. Most of the processes that grew the metal burn the ligands of Ru, Rh or Ir, and none confirms the model's growth from a chloride, or of a silicide or an aluminide.", "The model also missed our pass mark on published processes for Co, Cu, Ni, Pt, W and four nitrides, with no silicide or aluminide among them. They were listed beforehand, but the model was then changed after runs on closely related cycles, and a few weren't calculated. In rev-vdW-DF2 it grew the metal in 13 of 15 that did (7 if every adsorbate crowds every other, and 4 in RPBE), though two of those were only a Cu precursor's own decomposition. The count stayed at 13 until more of nitrogen's steps were added, which made it 14, but that came after these results had been seen, so the gain is no test. It grew the metal in just 2 of 12 more that had been set aside as poorer tests. It grew a conducting nitride in 2 of 10 that did, and only from 450 °C. Of 28 that gave an oxide, another nitride or nothing, it wrongly grew the conductor in 11 (4 with that crowding), and nothing in 14. With O₂ or O₃ as the only co-reactant, all 12 processes of Co, Cu, Ni and W really gave oxides, but it gave the metal in 7. It was off by a mean 122 K (23% of the absolute temperature; +89 K with its sign) in 11 lowest reported temperatures of growth, most of all on the nitrides, against 79 K for guessing their median. In 11 temperatures of decomposition, many only bounds and none on Cu or Ni, it was off by 264 K (51%; +264 K), or 135 K (26%; +84 K) with graphite, against 66 K. Those figures count as 650 °C the 2 that didn't grow below that, and the 7 that didn't decompose (1 with graphite).", "Against the tabulated enthalpies of 26 whole reactions of 12 precursors (halides, carbonyls and RuO₄), for each molecule of precursor, the mean absolute error was 1.57 eV (47% of the mean size) in rev-vdW-DF2, 1.59 (47%) in r²SCAN+rVV10, 1.94 (57%) in optB88-vdW and 1.76 (52%) in RPBE. Every one was too far uphill in every method, so the methods' spread doesn't show this error. VASP repeated three of them in all but RPBE, and was a further 0.05 to 0.36 eV uphill (2% to 13% of the error). In rev-vdW-DF2, 93 differences between them of over 0.3 eV (5.1 on average) were 15% off, and 95% had the right sign. So rev-vdW-DF2 missed our pass mark (0.5 eV and 15%). For 3 that burn two precursors' ligands, the mean absolute error was 5.53 eV (8.9% of the mean size) in rev-vdW-DF2, 4.46 (7.1%) in r²SCAN+rVV10, 5.67 (9.1%) in optB88-vdW and 4.88 (7.8%) in RPBE. So rev-vdW-DF2 missed our pass mark (the same).", "Against 15 barriers of small molecules on Ru, Rh, Ir and NiAl, derived from measurements (three are those of functionals that match molecular beams, one of them RPBE), the mean absolute error was 0.41 eV (46% of the mean size) in rev-vdW-DF2, 0.50 (55%) in r²SCAN+rVV10, 0.35 (39%) in optB88-vdW and 0.16 (18%) in RPBE. On average rev-vdW-DF2 put the 7 from the gas 0.56 eV (77%) too low, the 5 splittings on the surface 0.29 eV (31%) too low and the 3 recombinations 0.28 eV (22%) too high. In rev-vdW-DF2, 29 differences between them of over 0.2 eV (0.87 on average) were 58% off, and 86% had the right sign. So rev-vdW-DF2 missed our pass mark (0.2 eV and 25%, with differences under 50% off and 85% right in sign). RPBE met it. Trends between faces are barely tested. No measured case had a halogen, a precursor or a large ligand, or was on Mo or a silicide.", "Against 9 binding energies of H, O and small molecules on Ru, Rh and Ir, derived from measurements, the mean absolute error was 0.33 eV (29% of the mean size) in rev-vdW-DF2, 0.49 (43%) in r²SCAN+rVV10, 0.33 (29%) in optB88-vdW and 0.29 (25%) in RPBE. In rev-vdW-DF2, all of them were too strong. RPBE's error is mostly that of NH₃ and two alkanes, which it binds too weakly or not at all. In rev-vdW-DF2, 7 differences between them of over 0.2 eV (0.61 on average) were 25% off, and 100% had the right sign. So rev-vdW-DF2 missed our pass mark (0.2 eV and 25%, with differences under 50% off and 85% right in sign). Trends between faces are barely tested. No measured case had a halogen, a precursor or a large ligand, or was on Mo or a compound."], "this_network": {"fragments": 80, "steps": {"with a saddle": 124, "with no saddle on their lowest proposed path": 3, "with an estimated top": 2}, "layers": 13}, "how_steps_are_given": "Each functional's list is the reaction energy and the barrier (electronic, in eV), and log10 of the rate constant per second at 200, 300 and 400 °C. All are for the bare face, and count from reactants that lie apart, so crowding changes them. A rate is the constant times each reactant's coverage, and a landing's is for one site at its dose's pressure. The bonds and the prefactor are rev-vdW-DF2's, and the prefactor goes with the electronic barrier at 300 °C. The lists of fastest steps rank only scissions, chosen transfers and desorption, and not additions or most other reverse steps, which may be faster.", "cycle": {"simulation": "rev-vdW-DF2's at 650 °C", "outcome": "self-limited growth, with solid WC favoured", "its last cycle's balance for each W atom, to two figures, without traces but with side reactions, which an endless supply of gas can make huge": "W((CH3)3CN)2(N(CH3)2)2(g) + 89000 N2H4(g) → W(s) + 0.29 CH3C(CH2)CH3(g) + 11 HCN(g) + 180000 H2(g) + 89000 N2(g)", "route": "One closed route along that cycle's net flows, for one unit of W. Others run beside it, so its net reaction needn't be the balance.", "net": {"reaction": "W((CH3)3CN)2(N(CH3)2)2(g) + 4 N2H4(g) → W(s) + 12 HCN(g) + 17 H2(g)", "electronic energy, and free energy at 200, 300 and 400 °C with each gas at 1 bar, in eV": {"rev-vdW-DF2": [20.84, 0.55, -2.74, -6.07], "r²SCAN+rVV10": [23.23, 2.94, -0.35, -3.68], "optB88-vdW": [19.95, -0.33, -3.63, -6.96], "RPBE": [17.75, -2.53, -5.83, -9.16]}, "agreement": "The functionals agree on the sign at 300 °C, where they differ by up to 5.48 eV, or 175% of its mean size.", "by_other_methods": {"about": "Enthalpy at 298 K, partly from measurement. The gases and the solid's free atoms are in each method, in Gaussians, with rev-vdW-DF2's vibrations. The atoms condense by their elements' measured enthalpies of sublimation (CRC Handbook, 2000), and a compound forms from its elements in rev-vdW-DF2. It has no spin–orbit coupling, whose lowering of a heavy atom would put deposition further downhill. No rate or simulation uses it. Against the tabulated enthalpies of 12 reductions of gaseous halides and oxides by H₂, the mean absolute error was 0.46 eV (20% of the mean size) in ωB97M-V, 0.55 (23%) in ωB97M(2) and 0.35 (15%) in CCSD(T). So ωB97M-V missed our pass mark (0.5 eV and 15%). On the 26 reactions by which the slabs' methods were checked, the mean absolute error was 0.72 eV (21% of the mean size) in ωB97M-V, 0.85 (25%) in ωB97M(2) and 0.32 (9.4%) in CCSD(T). On the 3 that burn ligands, the mean absolute error was 1.68 eV (2.7% of the mean size) in ωB97M-V, 1.68 (2.7%) in ωB97M(2) and 0.32 (2.1%) in CCSD(T) (on the 1 that gave a value). No scored case had Rh or Ir.", "enthalpy_at_25_°C_eV": {"ωB97M-V": 15.55, "ωB97M(2)": 15.44}}}, "doses": [{"dose": "W((CH3)3CN)2(N(CH3)2)2", "sum": "W((CH3)3CN)2(N(CH3)2)2(g) → W(s) + 15 H2(g) + 6 C2* + 4 N*", "steps": [{"step": "W((CH3)3CN)2(N(CH3)2)2(g) → W((CH3)3CN)2(N(CH3)2)2*", "rev-vdW-DF2": [-4.58, 0.0, 3.6, 3.6, 3.5], "r²SCAN+rVV10": [-5.2, 0.0, 3.6, 3.6, 3.5], "optB88-vdW": [-4.61, 0.0, 3.6, 3.6, 3.5], "RPBE": [-0.61, 0.0, -0.2, -1.4, -2.1]}, {"step": "W((CH3)3CN)2(N(CH3)2)2* → W((CH3)3CN)2(N(CH3)2)* + N(CH3)2*", "rev-vdW-DF2": [-0.97, 0.19, 12.0, 12.3, 12.5], "r²SCAN+rVV10": [-1.11, 0.18, 12.1, 12.4, 12.6], "optB88-vdW": [-0.86, 0.2, 11.9, 12.2, 12.5], "RPBE": [-1.41, 0.0, 13.0, 13.1, 13.1], "bonds_at_the_saddle": "W–N 3.57 Å", "log10_prefactor": 14.0}, {"step": "W((CH3)3CN)2(N(CH3)2)* → W((CH3)3CN)2* + N(CH3)2*", "rev-vdW-DF2": [-0.44, 0.96, 2.8, 4.5, 5.7], "r²SCAN+rVV10": [-0.4, 1.01, 2.3, 4.1, 5.3], "optB88-vdW": [-0.46, 1.0, 2.4, 4.1, 5.4], "RPBE": [-0.55, 1.39, -1.8, 0.7, 2.5], "bonds_at_the_saddle": "W–N 2.59 Å", "log10_prefactor": 12.9}, {"step": "W((CH3)3CN)2* → W(CH3C(CH2)(CH3)N)((CH3)3CN)* + H*", "rev-vdW-DF2": [-0.76, 0.68, 6.2, 7.1, 7.8], "r²SCAN+rVV10": [-1.08, 0.5, 8.2, 8.8, 9.2], "optB88-vdW": [-0.46, 0.98, 3.1, 4.5, 5.6], "RPBE": [0.06, 1.5, -2.4, 0.0, 1.7], "bonds_at_the_saddle": "C–H 1.41 Å", "log10_prefactor": 13.2}, {"step": "W(CH3C(CH2)(CH3)N)((CH3)3CN)* → W((CH3)3CN)* + CH3C(CH2)(CH3)N*", "rev-vdW-DF2": [-0.15, 0.86, 5.2, 6.9, 8.0], "r²SCAN+rVV10": [-0.23, 1.01, 3.6, 5.5, 6.9], "optB88-vdW": [-0.17, 0.74, 6.5, 7.9, 8.9], "RPBE": [-0.37, 0.4, 10.2, 10.9, 11.5], "bonds_at_the_saddle": "W–C 3.19 Å", "log10_prefactor": 14.5}, {"step": "W((CH3)3CN)* → W(CH3C(CH2)(CH3)N)* + H*", "rev-vdW-DF2": [-0.2, 0.68, 6.5, 7.6, 8.3], "r²SCAN+rVV10": [-0.3, 0.7, 6.3, 7.4, 8.2], "optB88-vdW": [-0.15, 0.75, 5.8, 7.0, 7.8], "RPBE": [-0.17, 0.72, 6.1, 7.2, 8.0], "bonds_at_the_saddle": "C–H 1.49 Å", "log10_prefactor": 13.5}, {"step": "W(CH3C(CH2)(CH3)N)* → W* + CH3C(CH2)(CH3)N*", "rev-vdW-DF2": [-0.29, 0.15, 11.0, 11.3, 11.5], "r²SCAN+rVV10": [-0.36, 0.14, 11.1, 11.4, 11.6], "optB88-vdW": [-0.22, 0.16, 10.8, 11.1, 11.4], "RPBE": [-0.25, 0.21, 10.4, 10.8, 11.0], "bonds_at_the_saddle": "W–C 2.58 Å", "log10_prefactor": 12.6}, {"step": "CH3C(CH2)(CH3)N* → CH3C(CH3)N* + CH2*", "times": "2", "rev-vdW-DF2": [-0.38, 0.55, 8.2, 9.2, 9.8], "r²SCAN+rVV10": [-0.45, 0.53, 8.4, 9.3, 9.9], "optB88-vdW": [-0.34, 0.59, 7.8, 8.8, 9.5], "RPBE": [-0.37, 0.59, 7.7, 8.7, 9.5], "bonds_at_the_saddle": "C–C 2.09 Å", "log10_prefactor": 14.0}, {"step": "CH3C(CH3)N* → CH3C(CH2)N* + H*", "times": "2", "rev-vdW-DF2": [-0.7, 0.57, 8.0, 8.9, 9.5], "r²SCAN+rVV10": [-0.9, 0.59, 7.8, 8.7, 9.3], "optB88-vdW": [-0.58, 0.65, 7.2, 8.2, 8.9], "RPBE": [-0.59, 0.64, 7.3, 8.3, 9.0], "bonds_at_the_saddle": "C–H 1.54 Å", "log10_prefactor": 13.9}, {"step": "CH3C(CH2)N* → CH3C(CH)N* + H*", "times": "2", "rev-vdW-DF2": [-0.54, 0.35, 10.4, 10.9, 11.2], "r²SCAN+rVV10": [-0.64, 0.35, 10.4, 10.9, 11.3], "optB88-vdW": [-0.54, 0.39, 10.0, 10.6, 11.0], "RPBE": [-0.55, 0.37, 10.2, 10.7, 11.1], "bonds_at_the_saddle": "C–H 1.53 Å", "log10_prefactor": 14.0}, {"step": "CH3C(CH)N* → CH3CN* + CH*", "times": "2", "rev-vdW-DF2": [-0.93, 0.64, 7.1, 8.2, 8.9], "r²SCAN+rVV10": [-1.23, 0.55, 8.1, 9.0, 9.6], "optB88-vdW": [-0.84, 0.73, 6.1, 7.3, 8.2], "RPBE": [-0.96, 0.71, 6.3, 7.6, 8.4], "bonds_at_the_saddle": "C–C 1.91 Å", "log10_prefactor": 13.8}, {"step": "N(CH3)2* → CH3NCH2* + H*", "times": "2", "rev-vdW-DF2": [-0.93, 0.49, 8.7, 9.4, 9.9], "r²SCAN+rVV10": [-1.16, 0.49, 8.6, 9.3, 9.8], "optB88-vdW": [-0.8, 0.57, 7.8, 8.7, 9.3], "RPBE": [-0.86, 0.54, 8.1, 8.9, 9.5], "bonds_at_the_saddle": "C–H 1.47 Å", "log10_prefactor": 13.7}, {"step": "CH3NCH2* → CH3NCH* + H*", "times": "2", "rev-vdW-DF2": [-0.7, 0.27, 11.2, 11.6, 11.9], "r²SCAN+rVV10": [-0.89, 0.28, 11.1, 11.5, 11.8], "optB88-vdW": [-0.64, 0.3, 11.0, 11.4, 11.7], "RPBE": [-0.67, 0.29, 11.0, 11.4, 11.7], "bonds_at_the_saddle": "C–H 1.63 Å", "log10_prefactor": 14.0}, {"step": "CH3NCH* → CH3N* + CH*", "times": "2", "rev-vdW-DF2": [-1.26, 0.59, 7.2, 8.2, 8.9], "r²SCAN+rVV10": [-1.36, 0.69, 6.2, 7.4, 8.2], "optB88-vdW": [-1.29, 0.53, 7.8, 8.7, 9.4], "RPBE": [-1.3, 0.57, 7.4, 8.4, 9.1], "bonds_at_the_saddle": "C–N 2.00 Å", "log10_prefactor": 13.4}, {"step": "CH3CN* → CH2CN* + H*", "times": "2", "rev-vdW-DF2": [0.31, 0.92, 4.6, 6.1, 7.1], "r²SCAN+rVV10": [0.25, 0.96, 4.1, 5.7, 6.8], "optB88-vdW": [0.38, 1.0, 3.7, 5.4, 6.5], "RPBE": [0.41, 1.05, 3.2, 4.9, 6.1], "bonds_at_the_saddle": "C–H 1.59 Å", "log10_prefactor": 14.1}, {"step": "CH2CN* → CHCN* + H*", "times": "2", "rev-vdW-DF2": [-0.27, 0.78, 6.0, 7.2, 8.1], "r²SCAN+rVV10": [-0.45, 0.71, 6.8, 7.9, 8.6], "optB88-vdW": [-0.16, 0.89, 4.8, 6.2, 7.2], "RPBE": [-0.13, 0.92, 4.5, 6.0, 7.0], "bonds_at_the_saddle": "C–H 1.43 Å", "log10_prefactor": 14.1}, {"step": "CHCN* → CN* + CH*", "times": "2", "rev-vdW-DF2": [-1.27, 0.35, 9.8, 10.4, 10.8], "r²SCAN+rVV10": [-1.48, 0.36, 9.7, 10.3, 10.8], "optB88-vdW": [-1.31, 0.33, 10.0, 10.6, 11.0], "RPBE": [-1.34, 0.35, 9.8, 10.4, 10.8], "bonds_at_the_saddle": "C–C 1.94 Å", "log10_prefactor": 13.5}, {"step": "CH3N* → CH2N* + H*", "times": "2", "rev-vdW-DF2": [-0.19, 0.52, 8.1, 8.8, 9.3], "r²SCAN+rVV10": [-0.3, 0.49, 8.4, 9.1, 9.6], "optB88-vdW": [-0.13, 0.6, 7.2, 8.1, 8.7], "RPBE": [-0.11, 0.62, 7.0, 7.9, 8.6], "bonds_at_the_saddle": "C–H 1.56 Å", "log10_prefactor": 13.4}, {"step": "CH2N* → HCN* + H*", "times": "2", "rev-vdW-DF2": [-0.84, 0.38, 10.5, 10.9, 11.3], "r²SCAN+rVV10": [-1.12, 0.27, 11.6, 11.9, 12.1], "optB88-vdW": [-0.72, 0.49, 9.3, 10.0, 10.5], "RPBE": [-0.79, 0.45, 9.7, 10.3, 10.7], "bonds_at_the_saddle": "C–H 1.45 Å", "log10_prefactor": 14.3}, {"step": "HCN* → CH* + N*", "times": "2", "rev-vdW-DF2": [-0.8, 0.97, 3.3, 5.0, 6.3], "r²SCAN+rVV10": [-0.92, 1.04, 2.6, 4.5, 5.8], "optB88-vdW": [-0.84, 0.92, 3.9, 5.5, 6.7], "RPBE": [-0.83, 0.98, 3.2, 5.0, 6.2], "bonds_at_the_saddle": "C–N 2.00 Å", "log10_prefactor": 13.6}, {"step": "CN* → C* + N*", "times": "2", "rev-vdW-DF2": [-0.63, 1.5, -2.3, 0.4, 2.3], "r²SCAN+rVV10": [-0.75, 1.57, -3.1, -0.3, 1.8], "optB88-vdW": [-0.63, 1.48, -2.1, 0.6, 2.5], "RPBE": [-0.54, 1.49, -2.2, 0.5, 2.4], "bonds_at_the_saddle": "C–N 1.85 Å", "log10_prefactor": 13.6}, {"step": "CH2* → CH* + H*", "times": "2", "rev-vdW-DF2": [-0.88, 0.18, 11.9, 12.1, 12.2], "r²SCAN+rVV10": [-1.08, 0.09, 12.8, 12.9, 12.9], "optB88-vdW": [-0.86, 0.22, 11.4, 11.7, 11.9], "RPBE": [-0.92, 0.15, 12.2, 12.3, 12.5], "bonds_at_the_saddle": "C–H 1.46 Å", "log10_prefactor": 13.7}, {"step": "CH* → C* + H*", "times": "10", "rev-vdW-DF2": [0.11, 1.28, 0.6, 2.8, 4.4], "r²SCAN+rVV10": [0.01, 1.27, 0.7, 2.9, 4.4], "optB88-vdW": [0.17, 1.33, 0.1, 2.3, 4.0], "RPBE": [0.25, 1.32, 0.2, 2.5, 4.1], "bonds_at_the_saddle": "C–H 1.58 Å", "log10_prefactor": 14.1}, {"step": "2 C* → C2*", "times": "6", "rev-vdW-DF2": [-0.17, 1.71, -4.8, -1.7, 0.5], "r²SCAN+rVV10": [-0.07, 1.87, -6.5, -3.1, -0.7], "optB88-vdW": [-0.24, 1.65, -4.1, -1.1, 1.0], "RPBE": [-0.37, 1.5, -2.5, 0.2, 2.2], "bonds_at_the_saddle": "C–C 2.04 Å", "log10_prefactor": 13.4}, {"step": "2 H* → H2*", "times": "15", "rev-vdW-DF2": [1.03, 1.07, 2.5, 4.6, 6.0], "r²SCAN+rVV10": [1.21, 1.23, 0.6, 3.0, 4.8], "optB88-vdW": [1.0, 1.05, 2.8, 4.7, 6.1], "RPBE": [1.01, 1.06, 2.7, 4.7, 6.1], "bonds_at_the_saddle": "H–H 1.05 Å", "log10_prefactor": 14.0}, {"step": "H2* → H2(g)", "times": "15", "rev-vdW-DF2": [0.43, 0.43, 10.3, 11.0, 11.5], "r²SCAN+rVV10": [0.58, 0.58, 8.8, 9.7, 10.4], "optB88-vdW": [0.37, 0.37, 11.0, 11.5, 11.9], "RPBE": [0.25, 0.25, 12.2, 12.6, 12.8], "log10_prefactor": 14.8}, {"step": "W* → W(s)", "reaction_energy_eV": {"rev-vdW-DF2": -1.3, "r²SCAN+rVV10": -1.36, "optB88-vdW": -1.22, "RPBE": -1.2}}]}, {"dose": "N2H4", "sum": "4 N2H4(g) + 6 C2* + 4 N* → 12 HCN(g) + 2 H2(g)", "steps": [{"step": "N2H4(g) → N2H4*", "times": "4", "rev-vdW-DF2": [-1.85, 0.0, 5.2, 5.1, 5.1], "r²SCAN+rVV10": [-2.04, 0.0, 5.2, 5.1, 5.1], "optB88-vdW": [-1.8, 0.0, 5.2, 5.1, 5.1], "RPBE": [-1.03, 0.0, 5.2, 5.1, 5.1]}, {"step": "N2H4* → NH2NH* + H*", "times": "4", "rev-vdW-DF2": [-1.33, 0.58, 8.9, 9.6, 10.2], "r²SCAN+rVV10": [-1.48, 0.61, 8.6, 9.4, 10.0], "optB88-vdW": [-1.3, 0.62, 8.4, 9.3, 9.9], "RPBE": [-1.22, 0.62, 8.4, 9.3, 9.9], "bonds_at_the_saddle": "N–H 1.39 Å", "log10_prefactor": 14.8}, {"step": "NH2NH* → NH2N* + H*", "times": "4", "rev-vdW-DF2": [-0.66, 1.07, 3.9, 5.6, 6.8], "r²SCAN+rVV10": [-0.81, 1.08, 3.8, 5.5, 6.7], "optB88-vdW": [-0.61, 1.13, 3.3, 5.1, 6.4], "RPBE": [-0.63, 1.12, 3.3, 5.1, 6.4], "bonds_at_the_saddle": "N–H 1.40 Å", "log10_prefactor": 15.0}, {"step": "NH2N* → NH2* + N*", "times": "4", "rev-vdW-DF2": [-1.97, 0.45, 9.2, 9.9, 10.5], "r²SCAN+rVV10": [-2.12, 0.47, 8.9, 9.7, 10.2], "optB88-vdW": [-2.02, 0.41, 9.5, 10.2, 10.7], "RPBE": [-1.95, 0.4, 9.6, 10.3, 10.8], "bonds_at_the_saddle": "N–N 1.79 Å", "log10_prefactor": 13.8}, {"step": "C2* → 2 C*", "times": "6", "rev-vdW-DF2": [0.17, 1.89, -6.3, -2.8, -0.4], "r²SCAN+rVV10": [0.07, 1.94, -6.9, -3.3, -0.8], "optB88-vdW": [0.24, 1.89, -6.3, -2.8, -0.4], "RPBE": [0.37, 1.86, -6.0, -2.6, -0.2], "bonds_at_the_saddle": "C–C 2.04 Å", "log10_prefactor": 13.8}, {"step": "NH2* → NH* + H*", "times": "4", "rev-vdW-DF2": [-0.98, 0.58, 9.0, 9.8, 10.3], "r²SCAN+rVV10": [-1.17, 0.51, 9.7, 10.3, 10.8], "optB88-vdW": [-0.92, 0.66, 8.1, 9.0, 9.7], "RPBE": [-0.89, 0.66, 8.2, 9.1, 9.7], "bonds_at_the_saddle": "N–H 1.23 Å", "log10_prefactor": 14.8}, {"step": "NH* → H* + N*", "times": "4", "rev-vdW-DF2": [-0.22, 1.24, 1.7, 3.7, 5.2], "r²SCAN+rVV10": [-0.34, 1.28, 1.3, 3.4, 4.9], "optB88-vdW": [-0.2, 1.29, 1.2, 3.3, 4.8], "RPBE": [-0.24, 1.24, 1.7, 3.7, 5.2], "bonds_at_the_saddle": "N–H 1.36 Å", "log10_prefactor": 14.7}, {"step": "C* + N* → CN*", "times": "12", "rev-vdW-DF2": [0.63, 2.13, -9.4, -5.5, -2.7], "r²SCAN+rVV10": [0.75, 2.32, -11.5, -7.2, -4.2], "optB88-vdW": [0.63, 2.11, -9.2, -5.3, -2.6], "RPBE": [0.54, 2.02, -8.2, -4.5, -1.9], "bonds_at_the_saddle": "C–N 1.85 Å", "log10_prefactor": 13.3}, {"step": "CN* + H* → HCN*", "times": "12", "rev-vdW-DF2": [0.06, 1.25, 0.4, 2.7, 4.3], "r²SCAN+rVV10": [0.16, 1.4, -1.2, 1.3, 3.2], "optB88-vdW": [0.03, 1.25, 0.4, 2.7, 4.3], "RPBE": [0.04, 1.28, 0.0, 2.4, 4.1], "bonds_at_the_saddle": "C–H 1.61 Å", "log10_prefactor": 13.6}, {"step": "HCN* → HCN(g)", "times": "12", "rev-vdW-DF2": [3.62, 3.62, -20.9, -14.3, -9.6], "r²SCAN+rVV10": [4.06, 4.06, -25.6, -18.1, -12.9], "optB88-vdW": [3.44, 3.44, -19.0, -12.7, -8.3], "RPBE": [2.87, 2.87, -12.9, -7.7, -4.0], "log10_prefactor": 17.5}, {"step": "2 H* → H2*", "times": "2", "values": "as above"}, {"step": "H2* → H2(g)", "times": "2", "values": "as above"}]}]}, "competing_reactions": {"fastest_steps_of_each_reactant_and_ligand": {"W((CH3)3CN)2(N(CH3)2)2*": [{"step": "W((CH3)3CN)2(N(CH3)2)2* → W((CH3)3CN)2(N(CH3)2)* + N(CH3)2*", "values": "as above"}, {"step": "W((CH3)3CN)2(N(CH3)2)2* → W(CH3C(CH2)(CH3)N)((CH3)3CN)(N(CH3)2)2* + H*", "rev-vdW-DF2": [-0.68, 0.55, 8.5, 9.3, 9.8], "r²SCAN+rVV10": [-0.81, 0.58, 8.1, 9.0, 9.6], "optB88-vdW": [-0.56, 0.64, 7.5, 8.5, 9.2], "RPBE": [-0.55, 0.68, 7.1, 8.2, 8.9], "bonds_at_the_saddle": "C–H 1.51 Å", "log10_prefactor": 14.1}, {"step": "W((CH3)3CN)2(N(CH3)2)2* → W((CH3)3CN)2(CH3NCH2)(N(CH3)2)* + H*", "rev-vdW-DF2": [-1.07, 0.54, 8.3, 9.1, 9.7], "r²SCAN+rVV10": [-1.29, 0.51, 8.5, 9.3, 9.8], "optB88-vdW": [-0.92, 0.7, 6.6, 7.7, 8.5], "RPBE": [-1.03, 0.88, 4.7, 6.1, 7.1], "bonds_at_the_saddle": "C–H 1.54 Å", "log10_prefactor": 13.8}, {"step": "W((CH3)3CN)2(N(CH3)2)2* → W((CH3)3CN)2(N(CH3)2)2(g)", "rev-vdW-DF2": [4.58, 4.58, -25.4, -16.9, -10.9], "r²SCAN+rVV10": [5.2, 5.2, -32.0, -22.3, -15.5], "optB88-vdW": [4.61, 4.61, -25.8, -17.2, -11.1], "RPBE": [0.61, 0.61, 13.0, 13.1, 13.1], "log10_prefactor": 23.4}], "N2H4*": [{"step": "N2H4* → 2 NH2*", "rev-vdW-DF2": [-2.76, 0.25, 11.4, 11.7, 12.0], "r²SCAN+rVV10": [-2.91, 0.36, 10.2, 10.8, 11.2], "optB88-vdW": [-2.8, 0.21, 11.8, 12.1, 12.3], "RPBE": [-2.68, 0.26, 11.3, 11.7, 12.0], "bonds_at_the_saddle": "N–N 1.78 Å", "log10_prefactor": 13.9}, {"step": "N2H4* → NH2NH* + H*", "values": "as above"}, {"step": "N(CH3)2* + N2H4* → HN(CH3)2* + NH2NH*", "rev-vdW-DF2": [-0.6, 0.53, 7.9, 8.7, 9.3], "r²SCAN+rVV10": [-0.62, 0.61, 7.0, 8.0, 8.6], "optB88-vdW": [-0.62, 0.49, 8.3, 9.0, 9.5], "RPBE": [-0.73, 0.53, 7.9, 8.7, 9.3], "bonds_at_the_saddle": "N–H 1.22 Å, N–H 1.38 Å", "log10_prefactor": 13.4}, {"step": "N2H4* → N2H4(g)", "rev-vdW-DF2": [1.85, 1.85, -1.6, 1.6, 3.9], "r²SCAN+rVV10": [2.04, 2.04, -3.6, 0.0, 2.5], "optB88-vdW": [1.8, 1.8, -1.1, 2.0, 4.2], "RPBE": [1.03, 1.03, 7.1, 8.8, 10.0], "log10_prefactor": 17.9}], "(CH3)3CN*": [{"step": "(CH3)3CN* → CH3C(CH2)(CH3)N* + H*", "rev-vdW-DF2": [-0.32, 0.85, 5.2, 6.5, 7.4], "r²SCAN+rVV10": [-0.48, 0.87, 5.0, 6.4, 7.3], "optB88-vdW": [-0.18, 0.95, 4.1, 5.6, 6.7], "RPBE": [-0.12, 0.98, 3.8, 5.3, 6.4], "bonds_at_the_saddle": "C–H 1.56 Å", "log10_prefactor": 14.0}], "N(CH3)2*": [{"step": "N(CH3)2* → CH3NCH2* + H*", "values": "as above"}, {"step": "N(CH3)2* + N2H4* → HN(CH3)2* + NH2NH*", "values": "as above"}]}, "the_precursor_alone": {"about": "One dose and purge of the precursor on the clean face at 400 °C, in rev-vdW-DF2's simulation.", "gases_given_off_less_taken_up_per_nm2": {"H2(g)": 11, "W((CH3)3CN)2(N(CH3)2)2(g)": -0.76, "N2(g)": 0.04, "CH3C(CH2)CH3(g)": 0.0084}, "left_on_each_nm2": {"C2*": 4.5, "N*": 2.9, "C*": 0.061}, "one_of_its_routes": "W((CH3)3CN)2(N(CH3)2)2(g) → W(s) + 15 H2(g) + 6 C2* + 4 N*", "steps": [{"step": "W((CH3)3CN)2(N(CH3)2)2(g) → W((CH3)3CN)2(N(CH3)2)2*", "values": "as above"}, {"step": "W((CH3)3CN)2(N(CH3)2)2* → W((CH3)3CN)2(N(CH3)2)* + N(CH3)2*", "values": "as above"}, {"step": "W((CH3)3CN)2(N(CH3)2)* → W((CH3)3CN)2* + N(CH3)2*", "values": "as above"}, {"step": "W((CH3)3CN)2* → W(CH3C(CH2)(CH3)N)((CH3)3CN)* + H*", "values": "as above"}, {"step": "W(CH3C(CH2)(CH3)N)((CH3)3CN)* → W((CH3)3CN)* + CH3C(CH2)(CH3)N*", "values": "as above"}, {"step": "W((CH3)3CN)* → W(CH3C(CH2)(CH3)N)* + H*", "values": "as above"}, {"step": "W(CH3C(CH2)(CH3)N)* → W* + CH3C(CH2)(CH3)N*", "values": "as above"}, {"step": "CH3C(CH2)(CH3)N* → CH3C(CH3)N* + CH2*", "times": "2", "values": "as above"}, {"step": "CH3C(CH3)N* → CH3C(CH2)N* + H*", "times": "2", "values": "as above"}, {"step": "CH3C(CH2)N* → CH3C(CH)N* + H*", "times": "2", "values": "as above"}, {"step": "CH3C(CH)N* → CH3CN* + CH*", "times": "2", "values": "as above"}, {"step": "N(CH3)2* → CH3NCH2* + H*", "times": "2", "values": "as above"}, {"step": "CH3NCH2* → CH3NCH* + H*", "times": "2", "values": "as above"}, {"step": "CH3NCH* → CH3N* + CH*", "times": "2", "values": "as above"}, {"step": "CH3CN* → CH2CN* + H*", "times": "2", "values": "as above"}, {"step": "CH2CN* → CHCN* + H*", "times": "2", "values": "as above"}, {"step": "CHCN* → CN* + CH*", "times": "2", "values": "as above"}, {"step": "CH3N* → CH2N* + H*", "times": "2", "values": "as above"}, {"step": "CH2N* → HCN* + H*", "times": "2", "values": "as above"}, {"step": "HCN* → CH* + N*", "times": "2", "values": "as above"}, {"step": "CN* → C* + N*", "times": "2", "values": "as above"}, {"step": "CH2* → CH* + H*", "times": "2", "values": "as above"}, {"step": "CH* → C* + H*", "times": "10", "values": "as above"}, {"step": "2 C* → C2*", "times": "6", "values": "as above"}, {"step": "2 H* → H2*", "times": "15", "values": "as above"}, {"step": "H2* → H2(g)", "times": "15", "values": "as above"}, {"step": "W* → W(s)", "values": "as above"}]}, "by_thermodynamics": {"about": "Each reactant's most favourable overall reaction by itself or with the film, whatever its rate, among the calculated solids and this network's gases, by rev-vdW-DF2's free energy at 300 °C.", "W((CH3)3CN)2(N(CH3)2)2": {"reaction": "19 W(s) + W((CH3)3CN)2(N(CH3)2)2(g) → 4 W2N(s) + 12 WC(s) + 15 H2(g)", "electronic energy, and free energy at 200, 300 and 400 °C with each gas at 1 bar, in eV": {"rev-vdW-DF2": [-3.32, -14.01, -15.5, -17.01], "r²SCAN+rVV10": [-1.7, -12.39, -13.88, -15.39], "optB88-vdW": [-2.78, -13.46, -14.96, -16.47], "RPBE": [2.72, -7.97, -9.46, -10.97]}, "agreement": "The functionals agree on the sign at 300 °C, where they differ by up to 6.04 eV, or 45% of its mean size."}, "N2H4": {"reaction": "4 W(s) + N2H4(g) → 2 W2N(s) + 2 H2(g)", "electronic energy, and free energy at 200, 300 and 400 °C with each gas at 1 bar, in eV": {"rev-vdW-DF2": [-1.82, -2.67, -2.75, -2.83], "r²SCAN+rVV10": [-1.61, -2.46, -2.54, -2.63], "optB88-vdW": [-1.96, -2.81, -2.89, -2.97], "RPBE": [-0.59, -1.44, -1.52, -1.6]}, "agreement": "The functionals agree on the sign at 300 °C, where they differ by up to 1.37 eV, or 56% of its mean size."}}, "decomposition_in_the_gas": {"method": "Single points in Gaussian bases in our DFT code, on PBE0-D3(BJ) structures, for the single steps that a search with the learned potential OrbMol-v2 found likeliest. Saddles have transition-state theory's rates, and bonds that break without one a ceiling, from rejoining at every collision. The rates are for 10 Pa of the vapour in 100 Pa of N2, and are forward ones alone, so less is lost where the products rejoin. Surfaces, chains and routes of several steps aren't counted, and can be far faster. Against 5 measured rates of silanes' and aluminium alkyls' eliminations at high pressure, the rates were off by a mean factor of 18.1 in ωB97M-V, 19.8 in PBE0-D3(BJ) and 86.0 in r²SCAN-D4. As free-energy barriers, in ωB97M-V, 8 differences between them of over 0.2 eV (0.68 on average) were 29% off, and 100% had the right sign. So ωB97M-V missed our pass mark (tenfold, with differences under 50% off and 85% right in sign). No transition metal's rate was checked, nor the slowing at low pressure. These rates aren't in the simulation.", "W((CH3)3CN)2(N(CH3)2)2": {"fastest_at_400_°C": "W((CH3)3CN)2(N(CH3)2)2 → W((CH3)3CN)2(CH3NCH2) + HN(CH3)2", "log10 of the calculated channels' forward rate per second at 200, 300 and 400 °C": {"ωB97M-V": [-10.3, -5.3, -1.9], "PBE0-D3(BJ)": [-10.3, -5.1, -1.4], "r²SCAN-D4": [-8.5, -3.5, -0.1], "ωB97M(2)": [-10.2, -5.3, -1.8]}}, "N2H4": {"fastest_at_400_°C": "N2H4 → 2 NH2", "doubts": ["The total lacks N2H4 → NHNH + H2, which has no rate but may be faster."], "log10 of a ceiling on the calculated channels' forward rate per second at 200, 300 and 400 °C": {"ωB97M-V": [-16.7, -11.6, -8.0], "PBE0-D3(BJ)": [-16.1, -11.1, -7.6], "r²SCAN-D4": [-13.5, -9.0, -5.9], "ωB97M(2)": [-16.8, -11.7, -8.1], "CCSD(T)": [-15.6, -10.7, -7.3]}}}}, "simulated_growth": {"about": "Simulated every 25 °C. Growth is the metal's atoms a nm² in the last cycle, and counts from 0.15. It's unlimited, as in chemical vapour deposition, if it's over 30 or if a dose of the precursor by itself still deposits over a quarter as much after 200 to 1,900 s of it, on the shared steps, which lack any traps or routes that this cycle's add. That deposit may then still be changing, by tenfold or more. What one reactant deposits otherwise is named at about that share, and etching is a net loss of the metal. Such rates assume an endless supply of gas. Self-limited growth needn't be saturated, since the cycle may clear the residues that stop a reactant by itself. A window is where growth is self-limited, the metal's share of the deposit is within 9 at.% of the film's, the precursor doesn't go on depositing with its residues, and no foreign solid is named. One is named only if it's favoured at the end of every dose (in unlimited growth, of the precursor's), among the elements and the incomplete set of compounds, nearly all binary, that were calculated. The face also has to hold over one atom a nm² of each of its foreign elements, even if only in whole ligands, so a solid may be favoured within a window too. Of several, the one that gains most for each of its atoms is named, though another may be more stable. All four functionals put every checked deposition from a halide, a carbonyl or RuO4 too far uphill, by about half of its enthalpy's mean size, so a lack of growth, or etching, may be false even where they agree.", "doubt": "The precursor's carbon has no sink in the model's main runs, so any that stays shuts the face, and limits the growth by assumption. A lack of deposition by the precursor alone, or a window's upper end, is therefore no sign that it's stable. In the other limit, if its carbon can also become graphite with no barrier, which may be too easy, the precursor alone first goes on depositing at 450 °C in rev-vdW-DF2. Only bare C atoms and chains become graphite, so any other fragments can jam the face, and delay that by over 100 K. Near or below the simulated amounts of NH* and N*, DFT's layers rebuild the face or react, so their saturation is unsure, and a real face may go on reacting.", "rev-vdW-DF2": {"outcomes": {"50 °C": "no growth of W, with solid WC favoured", "75 to 225 °C": "no growth of W, with solid C favoured", "250 to 625 °C": "no growth of W, with solid WC favoured", "650 °C": "self-limited growth, with solid WC favoured"}, "°C": [100, 150, 200, 250, 300, 350, 400], "W in a cycle": [0, 0, 0, 0, 0, 0, 0.0098], "W from the precursor alone, with no sink for its carbon": [0, 0, 0, 0, 0, 0, 0], "W from the precursor alone, if its residues can form solids, and its carbon graphite, with no barrier": [0, 0, 0, 0, 0, 0, 0.022], "C left in broken ligands by its first dose": [12, 12, 11, 10, 10, 9.5, 9.0], "at_400_°C_where_the_cycles_give_no_growth": {"left_on_each_nm2": {"N*": 8.3, "C2*": 6.9, "C*": 0.13}, "most_limiting_step": "N2H4* → NH2NH* + H*, in the dose and purge of N2H4. Its barrier on the bare face is 0.58 eV. Made ten times faster both ways, it raises the growth a few cycles later from 0.0098 to 0.02, the most of 55 tried that pile up no residue. Over the last 20 of 200 more cycles the mean growth is 0.02 with that haste, and 0.0098 without."}}, "r²SCAN+rVV10": {"outcomes": {"50 °C": "no growth of W, with solid WC favoured", "75 to 250 °C": "no growth of W, with solid C favoured", "275 to 650 °C": "no growth of W, with solid WC favoured"}, "°C": [100, 150, 200, 250, 300, 350, 400], "W in a cycle": [0, 0, 0, 0, 0, 0, 0], "W from the precursor alone, with no sink for its carbon": [0, 0, 0, 0, 0, 0, 0], "W from the precursor alone, if its residues can form solids, and its carbon graphite, with no barrier": [0, 0, 0, 0, 0, 0, 0], "C left in broken ligands by its first dose": [11, 12, 11, 10, 10, 9.8, 9.5], "at_400_°C_where_the_cycles_give_no_growth": {"left_on_each_nm2": {"N*": 9.9, "C2*": 6.2, "CN*": 0.81}, "most_limiting_step": "The face is still slowly filling with N, of which the doses remove less than they bring."}}, "optB88-vdW": {"outcomes": {"50 °C": "no growth of W, with solid WC favoured", "75 to 225 °C": "no growth of W, with solid C favoured", "250 to 575 °C": "no growth of W, with solid WC favoured", "600 to 650 °C": "self-limited growth, with solid WC favoured"}, "°C": [100, 150, 200, 250, 300, 350, 400], "W in a cycle": [0, 0, 0, 0, 0, 0, 0.017], "W from the precursor alone, with no sink for its carbon": [0, 0, 0, 0, 0, 0, 0], "W from the precursor alone, if its residues can form solids, and its carbon graphite, with no barrier": [0, 0, 0, 0, 0, 0, 0.022], "C left in broken ligands by its first dose": [9.0, 12, 11, 10, 9.8, 9.5, 8.8], "at_400_°C_where_the_cycles_give_no_growth": {"left_on_each_nm2": {"N*": 8.3, "C2*": 6.8, "C*": 0.19}, "most_limiting_step": "N2H4* → NH2NH* + H*, in the dose and purge of N2H4. Its barrier on the bare face is 0.62 eV. Made ten times faster both ways, it raises the growth a few cycles later from 0.017 to 0.045, the most of 52 tried that pile up no residue. Over the last 20 of 200 more cycles the mean growth is 0.045 with that haste, and 0.017 without."}}, "RPBE": {"outcomes": {"50 to 75 °C": "no growth of W", "100 to 175 °C": "no growth of W, with solid WC favoured", "200 to 650 °C": "no growth of W"}, "°C": [100, 150, 200, 250, 300, 350, 400], "W in a cycle": [0, 0, 0, 0, 0, 0, 0], "W from the precursor alone, with no sink for its carbon": [0, 0, 0, 0, 0, 0, 0], "W from the precursor alone, if its residues can form solids, and its carbon graphite, with no barrier": [0, 0, 0, 0, 0, 0, 0], "C left in broken ligands by its first dose": [1.1, 0.96, 1.1, 2.8, 2.0, 1.3, 0.81], "at_400_°C_where_the_cycles_give_no_growth": {"left_on_each_nm2": {"N*": 7.8, "CN*": 1.4, "C2*": 0.79, "C*": 0.14}, "most_limiting_step": "The face is still slowly filling with C and N, of which the doses remove less than they bring."}}, "rev-vdW-DF2, if every adsorbate crowds every other": {"50 to 325 °C": "no growth of W, with solid C favoured", "350 to 475 °C": "no growth of W", "500 to 650 °C": "self-limited growth"}}, "one_simulated_cycle": {"about": "Cycle 5 of rev-vdW-DF2's simulation at 650 °C, on each nm². Only the largest amounts are given.", "doses": [{"dose": "W((CH3)3CN)2(N(CH3)2)2", "gases_given_off_less_taken_up": {"H2(g)": 2.9, "N2(g)": 0.41, "W((CH3)3CN)2(N(CH3)2)2(g)": -0.21, "CH3C(CH2)CH3(g)": 0.059}, "left_after_its_purge": {"N*": 7.0, "C2*": 6.4, "C*": 0.43}}, {"dose": "N2H4", "gases_given_off_less_taken_up": {"H2(g)": 37000, "N2H4(g)": -18000, "N2(g)": 18000, "HCN(g)": 2.2}, "left_after_its_purge": {"N*": 7.0, "C2*": 5.3, "C*": 0.45}}]}, "simulated_window_up_to_400_°C": {"rev-vdW-DF2": "none", "r²SCAN+rVV10": "none", "optB88-vdW": "none", "RPBE": "none", "agreement": "No functional has one.", "rev-vdW-DF2, if every adsorbate crowds every other": "none"}}